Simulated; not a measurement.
{"formula": "Ni2VGe", "space_group": "P4/mmm", "property": "magnetocrystalline anisotropy and orbital moments", "method": {"name": "r²SCAN with spin–orbit coupling, in the projected form, by second variation, summed by tetrahedra, without the spins' canting", "program": "dft", "known_error": "On 20 ferromagnetic metals in our tests, given their measured structures and orders, it had the measured easy direction for 16 and the anisotropy constant within a factor of two for 10, but another order can reverse its sign. r²SCAN has no unique form for spins that can tilt. On 60 random magnets with small cells, in the DFT code but with smearing, older PAW data and coarser k-meshes, the spin–orbit part in its multicollinear form, which we trust less, differed from the projected form's by a median of 21%, and had the other sign for 6."}, "notes": ["The anisotropy is for 0 K, and includes the dipolar energy. We haven't tested the orbital moments against measurements.", "The remaining notes are on the crystal's structure and ground state.", "r²SCAN can give a metal moments that are too large, or that the real one lacks, and can choose the wrong order."], "structure": {"cell": {"a": 3.685, "c": 3.572}, "sites": [["Ni", "2e", 0, 0.5, 0.5], ["V", "1a", 0, 0, 0], ["Ge", "1c", 0.5, 0.5, 0]], "relaxed_in": "r²SCAN", "starting_structure": "a calculated one from the Alexandria database"}, "values": {"anisotropy_constant_MJ_per_m3": -1.39, "anisotropy_energy_meV_per_magnetic_atom": -0.14, "easy_plane_at_right_angles_to": "c", "direction_is_clear_of_the_k_point_error": true, "field_that_turns_it_out_of_the_plane_T": 5.9, "spin_magnetisation_T": 0.59, "orbital_moments_μB": {"spins along c": {"Ni": 0.038, "V": 0.007}, "spins along a": {"Ni": 0.026, "V": 0.004}}}, "ground_state": {"method": "r²SCAN", "program": "dft", "energy_above_hull_meV_per_atom": 103, "magnetic_order": "ferromagnetic"}, "notes_on_the_results": {"notes": ["Spin–orbit coupling is added to the collinear state by second variation. In r²SCAN the spin moments within atomic spheres are Ni 0.58, V 1.27, Ge −0.03 μB. The magnetic atoms are taken to be those of Ni and V.", "The spins lie in the plane at right angles to c. Along c they cost 0.140 meV per magnetic atom more, so K = −1.39 MJ/m³, to within about 0.14 from the k-points and how they are summed.", "In meV per magnetic atom, the energy along a less that along c is made of −0.114 from spin–orbit coupling in second variation with smearing, −0.028 from removing the smearing and +0.003 from the dipolar fields between the atoms (without a sample's shape). Half the change in each element's spin–orbit energy is Ni −0.114, V −0.034, Ge +0.036. That splits what two elements cause together equally between them, and would add up to the first part if second order were exact.", "Orbital moments are means over a site's atoms, projected on orthogonalised (Löwdin) atomic orbitals, in second variation, and positive where parallel to the atom's spin.", "As a magnet it has no easy axis, and so no magnetic hardness.", "The dipolar part is summed over the spin density of the run without spin–orbit coupling. It leaves out each atom's field on itself, taking an atom to be all the points that lie nearest to it.", "In its projected form, r²SCAN sees the spin density only along the direction that is being tested, so a tilt of the spins away from that direction has no exchange field. Symmetry lets the spins cant when they lie along some of these directions. The projected form leaves out the energy of that canting, which can exceed the whole anisotropy, and reverse its sign.", "The finest k-mesh has 23,328 points. The directions' energies are summed on it by tetrahedra, which have no smearing but converge more slowly with the k-mesh. The density, the spin and orbital moments and the elements' shares have a Gaussian smearing of 0.1 eV. The PAW data and the cutoff, of 528 eV, are the defaults of the DFT code."]}, "run_times": {"this_property": ["r²SCAN single point (4 atoms, 864 k-points, spin-polarised): 12 s on 4 vCPUs (Intel Xeon).", "NumPy and SciPy, dipolar sum over the spin density: 2 s on 4 vCPUs (Intel Xeon).", "r²SCAN single point with force-theorem magnetic anisotropy, continued from the converged state, 2 runs (4 atoms, 864 k-points, spin-polarised): 88 s (6,912-point k-mesh for the non-self-consistent bands) and 2.8 min (23,328-point k-mesh for the non-self-consistent bands) on 4 vCPUs (Intel Xeon).", "Together these used 18 vCPU-minutes."]}}